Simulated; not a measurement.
{"formula": "LaPdGeSi", "space_group": "Cmcm", "property": "relaxed structure and formation energy", "method": {"name": "r²SCAN", "program": "dft", "known_error": "On alloys and other crystals with few anions or none in our tests, it missed measured formation enthalpies by 0.05 eV per atom and volumes by 1.5% on average. Its competing phases and elements may have used one too. Put on one zero, their energies agreed within 0.13 meV per atom in nine of ten, but about one magnetic run in fifty ended in another state."}, "notes": ["A learned potential took the relaxation's first steps, and DFT finished it. No distortion of lower symmetry was looked for, except any that an order of spins or orbitals brings, so the crystal may be unstable against one.", "The hull is built from a list of measured and predicted phases of these elements, in the same method. Most of those were relaxed by a learned potential and then loosely by DFT, which in a few left the potential's cell as it was.", "In our tests the cohesive energies of 22 transition metals missed by 0.4 eV per atom on average, and a compound carries its elements' errors in proportion.", "The states at the Fermi level are averaged over about 0.1 eV."], "values": {"formation_energy_eV_per_atom": -0.92, "energy_above_hull_meV_per_atom": 0, "cohesive_energy_eV_per_atom": 5.06, "band_gap_eV": 0.0, "states_at_fermi_level_per_eV_per_atom": 0.37, "unenhanced_sommerfeld_coefficient_mJ_per_K2_per_mol_of_atoms": 0.88, "density_g_per_cm3": 7.06, "volume_Å3_per_atom": 20.35, "magnetic_order": "none", "dimensions_of_bonding": 3, "is_polar": false, "nearest_neighbours_Å": {"Pd–Si": 2.44, "Pd–Ge": 2.52, "La–Si": 3.28}, "neighbours": {"La": "4 Si (2 at 3.28 and 2 at 3.29 Å), 6 Ge (4 at 3.29 and 2 at 3.35 Å) and 4 Pd at 3.34 Å", "Pd": "4 Si (2 at 2.44 and 2 at 2.45 Å), 1 Ge at 2.52 Å and 4 La at 3.34 Å", "Ge": "1 Pd at 2.52 Å, 2 Ge at 2.55 Å and 6 La (4 at 3.29 and 2 at 3.35 Å)", "Si": "4 Pd (2 at 2.44 and 2 at 2.45 Å), 4 Si at 3.06 Å and 4 La (2 at 3.28 and 2 at 3.29 Å)"}, "shortest_distances_of_other_pairs_Å": {"Pd–Pd": 3.82}, "lowest_mixture_of_other_formulas": [{"formula": "La2Pd3Si5", "space_group": "Ibam", "share_of_atoms": 0.5, "formation_energy_eV_per_atom": -0.872, "structure_is_by_analogy": true}, {"formula": "La2PdGe3", "space_group": "Fmmm", "share_of_atoms": 0.3, "formation_energy_eV_per_atom": -0.979, "structure_is_from": "Alexandria"}, {"formula": "LaPdGe2", "space_group": "Cmcm", "share_of_atoms": 0.2, "formation_energy_eV_per_atom": -0.885, "structure_is_by_analogy": true}], "energy_above_that_mixture_meV_per_atom": -13}, "structure": {"cell": {"a": 4.342, "b": 17.382, "c": 4.314}, "sites": [["La", "4c", 0, 0.1079, 0.25], ["Pd", "4c", 0, 0.3157, 0.25], ["Ge", "4c", 0, 0.4609, 0.25], ["Si", "4c", 0, 0.7497, 0.25]], "relaxed_in": "r²SCAN", "before_relaxation": {"source": "a guess, made by putting other elements into another crystal's structure, and relaxing or resizing it with learned potentials", "space_group": "P2_1/m", "cell": {"a": 4.366, "b": 4.315, "c": 8.892, "beta": 103.78}, "sites": [["La", "2e", 0.1147, 0.25, 0.2178], ["Pd", "2e", 0.3231, 0.25, 0.6334], ["Ge", "2e", 0.4217, 0.25, 0.9229], ["Si", "2e", 0.7596, 0.25, 0.5001]]}}, "notes_on_the_results": {"notes": ["The crystal's relaxation began in space group P2_1/m with 8 atoms in the primitive cell, and ended within 0.03 Å of the higher symmetry of space group Cmcm.", "The formation energy is relative to double hcp La, fcc Pd (ferromagnetic in r²SCAN, unlike the real metal; the moments lower it by about 10 meV per atom), diamond Ge and diamond Si.", "Another structure of this formula, one built by analogy with a form of LaRuGeSi, in space group P2_1/m, is level with the crystal, and has nearly the same volume.", "No lower state came from starting with parallel or opposed spins."]}, "run_times": {"relaxation_and_ground_state": ["The learned potential PET-MAD, first guess at the structure, which DFT may not use (8 atoms): 13 s on 4 vCPUs (AMD EPYC).", "r²SCAN single point, 8 runs (8 atoms): from 10 s (192 k-points, light settings) to 34 s (192 k-points, spin-polarised, light settings) on 4 vCPUs (AMD EPYC), summing to 2.5 min.", "r²SCAN single point, 4 runs (16 atoms, spin-polarised, light settings): from 11 s (112 k-points) to 21 s (96 k-points) on 16 vCPUs (AMD EPYC), summing to 70 s.", "r²SCAN relaxation, 3 runs (8 atoms, 6 steps): from 13 s (252 k-points) to 27 s (576 k-points) on 16 vCPUs (AMD EPYC), summing to 57 s.", "r²SCAN single point with band energies (8 atoms, 270 k-points, bands at 378 k-points): 12 s on 16 vCPUs (AMD EPYC).", "Together these used 48 vCPU-minutes."]}}